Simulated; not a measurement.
{"material": "Nb(110) on LiF(001) (rock salt structure)", "family": "metal films on oxides and halides", "design": {"metal": "Nb(110)", "substrate": "LiF(001)"}, "interface": "Nb(110) on LiF(001) (rock salt structure)", "metal_structure": "bcc", "model": "A clean film on a clean face, at 0 K. It is strained to a common cell with at least six of its atoms to a layer, and never to a smaller one or a multiple of that, even where the two lattices match, so it usually meets the face at many different sites. The work of adhesion is the work to part them, or twice the metal's surface energy if that is less. The contact angle follows from it by the Young–Dupré equation.", "method": "r²SCAN+rVV10 with PAW at 450 eV, in the DFT code. The learned potential PET-MAD searched for the face's reconstruction and the film's placing, and DFT relaxed the lowest that it found, with the ceramic's lower half held and the film's outer layers rigid. There is no dipole correction. Each material's crystal and surface energy, and an insulator's band edges, were calculated once beforehand, and aren't among this design's timed runs.", "check_against_measurements": {"summary": "The work of adhesion was compared with published wetting, mostly read at second hand (Harding 1970, Ogino 1973, Li 1992, Gladkikh 2015, and others). Nearly all is of liquid drops, whose works were divided by 0.78, the median ratio of the liquids' measured tensions to the calculated surface energies. On 46 pairs, changes were 0.73 J/m² off, against 0.84 for predicting none, but changes of substrate alone were no better than predicting none, and Fe, Co and Ni on silica came out about 1 J/m² too low. So the least change is supported only for a change of metal. A single contact angle, fitted to all pairs, does better, at 0.60. Pairs that reacted in the laboratory were left out, though some are allowed here, such as Ti on MgO. The angle was not scored, and the height and the barrier are unchecked. Three pairs that were found later, on Y₂O₃ and BaTiO₃, were missed by 0.4 to 0.6 J/m², and leave those figures nearly as they are. Only 16 of the listed crystals were compared, so the rest are unchecked, as are films of Sb, Bi and compounds.", "properties": {"work of adhesion": {"bar": "missed, with an error in a change of 0.73 J/m² where at most 0.45 was allowed, and 73% of signs right where 80% were needed", "least_change_taken_as_resolved": "0.8 J/m²"}}, "failed": {"a work of adhesion's change between two substrates": "an error in a change of 0.68 J/m², against a bar of 0.45 and 0.60 for predicting no change"}}, "work_of_adhesion_J_per_m2": 0.35, "work_to_part_J_per_m2": 0.35, "work_to_part_before_sides_relax_J_per_m2": 0.71, "work_to_part_by_PET_MAD_J_per_m2": 0.26, "given_back_as_sides_relax_J_per_m2": {"film": 0.17, "ceramic": 0.2}, "contact_angle_degrees": 149, "metal_surface_energy_J_per_m2": 2.48, "ceramic_surface_energy_mean_of_both_faces_J_per_m2": 0.54, "first_layer_above_highest_ceramic_atom_angstrom": 2.59, "first_layer_to_nearest_ceramic_atom": {"Nb–F": {"least_angstrom": 2.38, "mean_angstrom": 3.04, "film_atoms": 10, "film_atoms_near_the_least": 4, "near_means_within_angstrom": 0.35}, "Nb–Li": {"least_angstrom": 3.17, "mean_angstrom": 3.23, "film_atoms": 10, "film_atoms_near_the_least": 10, "near_means_within_angstrom": 0.35}}, "in_the_top_angstrom_of_a_cell_of_the_bare_face": "1 F and 1 Li", "area_angstrom2": 78.9, "film_principal_strains": [0.0309, -0.0029], "angle_as_laid_between_film_shortest_in_plane_bond_and_face_shortest_repeat_degrees": 11.3, "k_mesh": [5, 2, 1], "electron_barrier_with_HSE06_edges_eV": 4.98, "ceramic_HSE06_gap_on_its_mesh_eV": 11.8, "barrier_range_over_the_middle_atoms_eV": 0.37, "barrier_definition": "The bulk's HSE06 conduction edge, lined up on the electrostatic potential at the slab's middle atoms, less the slab's r²SCAN+rVV10 Fermi level. The range is the span of those atoms' line-ups. That span is between single sites of a thin, relaxed slab, and isn't the mean's error. In 173 test designs the innermost atoms alone moved the mean by at most about 0.25 eV.", "bulk_HSE06_and_r2SCAN_edges_seconds_on_16_CPUs": 9, "structure_relaxed_by_PET_MAD": {"cell_angstrom": [[-5.619, 0.0, 0.0], [-2.81, -14.048, 0.0], [0.0, 0.0, 28.929]], "elements": ["F", "F", "F", "F", "F", "F", "F", "F", "F", "F", "Li", "Li", "Li", "Li", "Li", "Li", "Li", "Li", "Li", "Li", "F", "F", "F", "F", "F", "F", "F", "F", "F", "F", "Li", "Li", "Li", "Li", "Li", "Li", "Li", "Li", "Li", "Li", "F", "F", "F", "F", "F", "F", "F", "F", "F", "F", "Li", "Li", "Li", "Li", "Li", "Li", "Li", "Li", "Li", "Li", "F", "F", "F", "F", "F", "F", "F", "F", "F", "F", "Li", "Li", "Li", "Li", "Li", "Li", "Li", "Li", "Li", "Li", "F", "F", "F", "F", "F", "F", "F", "F", "F", "F", "Li", "Li", "Li", "Li", "Li", "Li", "Li", "Li", "Li", "Li", "Nb", "Nb", "Nb", "Nb", "Nb", "Nb", "Nb", "Nb", "Nb", "Nb", "Nb", "Nb", "Nb", "Nb", "Nb", "Nb", "Nb", "Nb", "Nb", "Nb", "Nb", "Nb", "Nb", "Nb", "Nb", "Nb", "Nb", "Nb", "Nb", "Nb", "Nb", "Nb", "Nb", "Nb", "Nb", "Nb", "Nb", "Nb", "Nb", "Nb"], "positions_angstrom": [[-4.215, -9.831, 5.5], [-4.215, -7.022, 5.5], [-4.215, -4.212, 5.5], [-4.215, -1.403, 5.5], [-7.024, -9.831, 5.5], [-1.405, -7.022, 5.5], [-1.405, -4.212, 5.5], [-1.405, -1.403, 5.5], [-4.215, -12.641, 5.5], [-7.024, -12.641, 5.5], [-5.619, -11.235, 5.559], [-5.619, -8.426, 5.559], [-5.619, -5.616, 5.559], [-5.619, -2.807, 5.559], [-2.809, -11.235, 5.559], [-2.809, -8.426, 5.559], [-2.809, -5.616, 5.559], [-2.809, -2.807, 5.559], [-5.619, -14.045, 5.559], [-2.809, -14.045, 5.559], [-5.619, -11.236, 7.512], [-5.619, -8.426, 7.512], [-5.619, -5.617, 7.512], [-5.619, -2.808, 7.512], [-2.809, -11.236, 7.512], [-2.809, -8.426, 7.512], [-2.809, -5.617, 7.512], [-2.809, -2.808, 7.512], [-5.619, -14.046, 7.512], [-2.809, -14.046, 7.512], [-4.214, -9.831, 7.5], [-4.214, -7.022, 7.5], [-4.214, -4.212, 7.5], [-4.214, -1.403, 7.5], [-7.023, -9.831, 7.5], [-7.023, -7.022, 7.5], [-1.404, -4.212, 7.5], [-1.404, -1.403, 7.5], [-4.214, -12.641, 7.5], [-7.023, -12.641, 7.5], [-4.214, -9.833, 9.497], [-4.214, -7.024, 9.497], [-4.214, -4.214, 9.497], [-4.214, -1.405, 9.497], [-7.024, -9.833, 9.497], [-1.405, -7.024, 9.497], [-1.405, -4.214, 9.497], [-1.405, -1.405, 9.497], [-4.214, -12.643, 9.497], [-7.024, -12.643, 9.497], [-5.619, -11.238, 9.497], [-5.619, -8.428, 9.497], [-5.619, -5.619, 9.497], [-5.619, -2.81, 9.497], [-2.81, -11.238, 9.497], [-2.81, -8.428, 9.497], [-2.81, -5.619, 9.497], [-2.81, -2.81, 9.497], [-2.81, 0.0, 9.497], [0.0, 0.0, 9.497], [-5.576, -11.218, 11.516], [-5.509, -8.414, 11.597], [-5.566, -5.607, 11.607], [-5.626, -2.806, 11.612], [-2.818, -11.19, 11.554], [-2.78, -8.418, 11.603], [-2.832, -5.629, 11.605], [-2.899, -2.83, 11.591], [-2.873, -0.037, 11.529], [-0.036, -0.034, 11.538], [-4.173, -9.828, 11.362], [-4.177, -7.019, 11.394], [-4.236, -4.21, 11.388], [-4.268, -1.402, 11.354], [-6.964, -9.845, 11.464], [-1.342, -7.038, 11.491], [-1.413, -4.223, 11.492], [-1.461, -1.406, 11.474], [-4.225, -12.632, 11.446], [-7.054, -12.643, 11.444], [-3.909, -9.667, 14.012], [-4.139, -6.824, 13.974], [-4.33, -3.994, 13.991], [-4.537, -1.219, 14.056], [-6.825, -9.876, 13.475], [-1.291, -7.072, 13.513], [-1.454, -4.259, 13.501], [-1.6, -1.431, 13.504], [-4.261, -12.624, 13.464], [-7.062, -12.644, 13.412], [-5.672, -11.38, 13.441], [-5.497, -8.464, 13.632], [-5.63, -5.586, 13.612], [-5.8, -2.744, 13.594], [-2.726, -11.238, 13.518], [-2.514, -8.497, 13.519], [-2.651, -5.716, 13.551], [-2.809, -2.892, 13.536], [-2.887, 0.024, 13.443], [-0.145, 0.087, 13.458], [-10.235, -16.438, 16.578], [-7.607, -15.166, 16.264], [-10.974, -13.649, 16.673], [-9.872, -19.221, 16.556], [-12.815, -17.93, 16.225], [-12.109, -23.526, 16.25], [-9.554, -21.997, 16.53], [-12.509, -20.766, 16.218], [-11.308, -26.313, 16.682], [-14.596, -24.762, 16.608], [-11.909, -15.836, 18.728], [-9.414, -14.403, 18.764], [-6.914, -12.995, 18.773], [-11.39, -18.61, 18.704], [-8.818, -17.198, 18.726], [-13.446, -22.747, 18.717], [-10.907, -21.38, 18.716], [-8.331, -19.982, 18.708], [-12.859, -25.559, 18.765], [-10.345, -24.157, 18.758], [-10.424, -16.483, 21.099], [-7.895, -15.078, 21.099], [-10.986, -13.674, 21.099], [-9.862, -19.293, 21.099], [-12.952, -17.888, 21.099], [-11.829, -23.507, 21.099], [-9.3, -22.102, 21.099], [-12.39, -20.697, 21.099], [-11.267, -26.316, 21.099], [-14.357, -24.912, 21.099], [-11.969, -15.781, 23.429], [-9.44, -14.376, 23.429], [-6.912, -12.971, 23.429], [-11.407, -18.59, 23.429], [-8.879, -17.186, 23.429], [-13.374, -22.804, 23.429], [-10.845, -21.4, 23.429], [-8.317, -19.995, 23.429], [-12.812, -25.614, 23.429], [-10.283, -24.209, 23.429]]}, "structure_relaxed_by_DFT": {"cell_angstrom": [[-5.619, 0.0, 0.0], [-2.81, -14.048, 0.0], [0.0, 0.0, 28.929]], "elements": ["F", "F", "F", "F", "F", "F", "F", "F", "F", "F", "Li", "Li", "Li", "Li", "Li", "Li", "Li", "Li", "Li", "Li", "F", "F", "F", "F", "F", "F", "F", "F", "F", "F", "Li", "Li", "Li", "Li", "Li", "Li", "Li", "Li", "Li", "Li", "F", "F", "F", "F", "F", "F", "F", "F", "F", "F", "Li", "Li", "Li", "Li", "Li", "Li", "Li", "Li", "Li", "Li", "F", "F", "F", "F", "F", "F", "F", "F", "F", "F", "Li", "Li", "Li", "Li", "Li", "Li", "Li", "Li", "Li", "Li", "F", "F", "F", "F", "F", "F", "F", "F", "F", "F", "Li", "Li", "Li", "Li", "Li", "Li", "Li", "Li", "Li", "Li", "Nb", "Nb", "Nb", "Nb", "Nb", "Nb", "Nb", "Nb", "Nb", "Nb", "Nb", "Nb", "Nb", "Nb", "Nb", "Nb", "Nb", "Nb", "Nb", "Nb", "Nb", "Nb", "Nb", "Nb", "Nb", "Nb", "Nb", "Nb", "Nb", "Nb", "Nb", "Nb", "Nb", "Nb", "Nb", "Nb", "Nb", "Nb", "Nb", "Nb"], "positions_angstrom": [[-4.215, -9.831, 5.5], [-4.215, -7.022, 5.5], [-4.215, -4.212, 5.5], [-4.215, -1.403, 5.5], [-7.024, -9.831, 5.5], [-1.405, -7.022, 5.5], [-1.405, -4.212, 5.5], [-1.405, -1.403, 5.5], [-4.215, -12.641, 5.5], [-7.024, -12.641, 5.5], [-5.619, -11.235, 5.559], [-5.619, -8.426, 5.559], [-5.619, -5.616, 5.559], [-5.619, -2.807, 5.559], [-2.809, -11.235, 5.559], [-2.809, -8.426, 5.559], [-2.809, -5.616, 5.559], [-2.809, -2.807, 5.559], [-5.619, -14.045, 5.559], [-2.809, -14.045, 5.559], [-5.619, -11.236, 7.512], [-5.619, -8.426, 7.512], [-5.619, -5.617, 7.512], [-5.619, -2.808, 7.512], [-2.809, -11.236, 7.512], [-2.809, -8.426, 7.512], [-2.809, -5.617, 7.512], [-2.809, -2.808, 7.512], [-5.619, -14.046, 7.512], [-2.809, -14.046, 7.512], [-4.214, -9.831, 7.5], [-4.214, -7.022, 7.5], [-4.214, -4.212, 7.5], [-4.214, -1.403, 7.5], [-7.023, -9.831, 7.5], [-7.023, -7.022, 7.5], [-1.404, -4.212, 7.5], [-1.404, -1.403, 7.5], [-4.214, -12.641, 7.5], [-7.023, -12.641, 7.5], [-4.214, -9.833, 9.497], [-4.214, -7.024, 9.497], [-4.214, -4.214, 9.497], [-4.214, -1.405, 9.497], [-7.024, -9.833, 9.497], [-1.405, -7.024, 9.497], [-1.405, -4.214, 9.497], [-1.405, -1.405, 9.497], [-4.214, -12.643, 9.497], [-7.024, -12.643, 9.497], [-5.619, -11.238, 9.497], [-5.619, -8.428, 9.497], [-5.619, -5.619, 9.497], [-5.619, -2.81, 9.497], [-2.81, -11.238, 9.497], [-2.81, -8.428, 9.497], [-2.81, -5.619, 9.497], [-2.81, -2.81, 9.497], [-2.81, 0.0, 9.497], [0.0, 0.0, 9.497], [-5.575, -11.201, 11.46], [-5.527, -8.403, 11.518], [-5.575, -5.598, 11.524], [-5.622, -2.801, 11.52], [-2.809, -11.187, 11.474], [-2.801, -8.401, 11.518], [-2.844, -5.604, 11.524], [-2.896, -2.806, 11.516], [-2.865, -0.01, 11.462], [-0.018, -0.014, 11.469], [-4.174, -9.815, 11.426], [-4.188, -7.006, 11.452], [-4.238, -4.194, 11.45], [-4.262, -1.387, 11.422], [-6.978, -9.823, 11.486], [-1.366, -7.015, 11.51], [-1.428, -4.195, 11.507], [-1.452, -1.388, 11.495], [-4.213, -12.626, 11.466], [-7.043, -12.627, 11.46], [-4.012, -9.728, 13.831], [-4.139, -6.914, 13.821], [-4.303, -4.121, 13.823], [-4.417, -1.347, 13.839], [-6.885, -9.823, 13.385], [-1.332, -7.008, 13.398], [-1.458, -4.194, 13.405], [-1.537, -1.379, 13.374], [-4.231, -12.603, 13.378], [-7.046, -12.62, 13.361], [-5.613, -11.293, 13.442], [-5.536, -8.443, 13.568], [-5.664, -5.585, 13.548], [-5.788, -2.756, 13.531], [-2.73, -11.207, 13.486], [-2.622, -8.405, 13.519], [-2.737, -5.586, 13.534], [-2.878, -2.749, 13.556], [-2.871, 0.064, 13.442], [-0.114, 0.068, 13.478], [-10.21, -16.644, 16.556], [-7.605, -15.291, 16.278], [-10.862, -13.798, 16.592], [-9.858, -19.415, 16.511], [-12.822, -18.084, 16.2], [-12.064, -23.614, 16.294], [-9.481, -22.169, 16.551], [-12.478, -20.838, 16.196], [-11.253, -26.47, 16.582], [-14.524, -24.99, 16.578], [-11.894, -15.97, 18.628], [-9.374, -14.532, 18.661], [-6.875, -13.134, 18.677], [-11.382, -18.738, 18.625], [-8.788, -17.338, 18.633], [-13.432, -22.863, 18.632], [-10.918, -21.491, 18.635], [-8.323, -20.098, 18.627], [-12.855, -25.686, 18.674], [-10.348, -24.292, 18.659], [-10.424, -16.593, 20.955], [-7.896, -15.188, 20.955], [-10.986, -13.783, 20.955], [-9.862, -19.402, 20.955], [-12.953, -17.998, 20.955], [-11.829, -23.617, 20.955], [-9.301, -22.212, 20.955], [-12.391, -20.807, 20.955], [-11.267, -26.426, 20.955], [-14.358, -25.021, 20.955], [-11.97, -15.891, 23.285], [-9.441, -14.486, 23.285], [-6.912, -13.081, 23.285], [-11.408, -18.7, 23.285], [-8.879, -17.295, 23.285], [-13.374, -22.914, 23.285], [-10.846, -21.51, 23.285], [-8.317, -20.105, 23.285], [-12.812, -25.724, 23.285], [-10.284, -24.319, 23.285]]}, "notes_on_the_results": {"warnings": ["The ceramic's top, from which the height is taken, is at its highest F, and 0.35 Å above the bare face's. Of the atoms in its outer 1 Å, 4 of 10 F have risen by 0.34 to 0.35 Å, 5 of 10 Li have risen by 0.10 to 0.14 Å and 4 of 10 F have sunk by 0.10 to 0.12 Å. The rest have kept their heights within 0.1 Å."]}, "run_times": ["search of a film's placings with PET-MAD (140 atoms): 186 s on 16 vCPUs (AMD EPYC).", "r²SCAN+rVV10 relaxation of a slab, 5 runs (40 to 140 atoms): 47 to 588 s each on 16 vCPUs (AMD EPYC, Intel Xeon).", "r²SCAN+rVV10 levels of a slab (140 atoms): 73 s on 16 vCPUs (AMD EPYC)."]}